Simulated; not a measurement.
{"series": "A free film of a compound in the phase polar orthorhombic (Pca2₁) with (100) faces, 6 layers of cations thick, in a 1×2 cell, at its crystal's own lattice, bare, doped with 1 × (1 N for O and 1 F for O) in the cell", "what_changes": "the compound", "about": "These values are gathered from the members' own records, and the series may have further members that aren't given here. A pair of members is compared in the methods that have both. The methods disagree on it if two put it in opposite orders, each by more than any stated margin, and it's otherwise too close to tell if one is within that margin. Signs are counted likewise. A percentage is null where the mean size is within the margin. Agreement between methods doesn't show that they're right.", "quantities": [{"quantity": "the segregation energy from the middle to the top layer, in eV for each atom of the first-named dopant", "methods_and_checks": ["Single points, in VASP unless another code is named, on r²SCAN+rVV10 structures that the learned potential PET-MAD searched, at 0 K with static nuclei. One-shot HSE06 is HSE06's energy and levels on r²SCAN+rVV10's orbitals, without self-consistency. Each member is in the lowest form that was found to keep its phase and its dopants' depth, and their sites in those needn't be alike. r²SCAN+rVV10's segregation energies, against 4 estimated from annealed surfaces (Y in ZrO2 and Al2O3, Ca in MgO and Mg in Al2O3): 143% off on average (our mark is 50%), and 3 are too large in size; 4 of 4 have the right sign. This missed our marks. Their trends across dopants, and the solution energies, are unchecked. A search with twice the effort, from another seed, found a lower form, by over 0.05 eV a cell, in 3 of 35 of the dopants' depths that keep their phase. The largest gain was 1.05 eV a cell, or 70% of their mean solution energy."], "members": [{"member": "HfO2", "note": "Its record lists doubts.", "r²SCAN+rVV10": -0.93, "r²SCAN": -0.901, "PBEsol": -0.925, "LDA": -0.954, "one-shot HSE06": -0.957}, {"member": "ZrO2", "note": "Its record lists doubts.", "r²SCAN+rVV10": -0.812, "r²SCAN": -0.79, "PBEsol": -0.825, "LDA": -0.856, "one-shot HSE06": -0.875}, {"member": "Hf0.5Zr0.5O2", "note": "Its record lists doubts.", "r²SCAN+rVV10": -0.832, "r²SCAN": -0.801, "PBEsol": -0.831, "LDA": -0.874, "one-shot HSE06": -0.869}], "agreement": {"margin": 0.03, "all methods": {"on_each_member's_sign": {"agree": 3, "disagree": 0}, "on_each_pair's_order": {"agree": 2, "disagree": 0, "too_close_to_tell": 1}}, "r²SCAN against r²SCAN+rVV10": {"on_each_member's_sign": {"agree": 3, "disagree": 0}, "on_each_pair's_order": {"agree": 2, "disagree": 0, "too_close_to_tell": 1}, "mean_difference": 0.0273, "mean_absolute_difference_as_percent_of_the_mean_size": 3.2, "mean_absolute_difference_in_changes_between_members_as_percent_of_their_mean_size": 7.6}, "PBEsol against r²SCAN+rVV10": {"on_each_member's_sign": {"agree": 3, "disagree": 0}, "on_each_pair's_order": {"agree": 2, "disagree": 0, "too_close_to_tell": 1}, "mean_difference": -0.00233, "mean_absolute_difference_as_percent_of_the_mean_size": 0.7, "mean_absolute_difference_in_changes_between_members_as_percent_of_their_mean_size": 15.3}, "LDA against r²SCAN+rVV10": {"on_each_member's_sign": {"agree": 3, "disagree": 0}, "on_each_pair's_order": {"agree": 2, "disagree": 0, "too_close_to_tell": 1}, "mean_difference": -0.0367, "mean_absolute_difference_as_percent_of_the_mean_size": 4.3, "mean_absolute_difference_in_changes_between_members_as_percent_of_their_mean_size": 16.9}, "one-shot HSE06 against r²SCAN+rVV10": {"on_each_member's_sign": {"agree": 3, "disagree": 0}, "on_each_pair's_order": {"agree": 2, "disagree": 0, "too_close_to_tell": 1}, "mean_difference": -0.0423, "mean_absolute_difference_as_percent_of_the_mean_size": 4.9, "mean_absolute_difference_in_changes_between_members_as_percent_of_their_mean_size": 30.5}}}, {"quantity": "the segregation energy from the middle to the second layer, in eV for each atom of the first-named dopant", "methods_and_checks": ["Single points, in VASP unless another code is named, on r²SCAN+rVV10 structures that the learned potential PET-MAD searched, at 0 K with static nuclei. One-shot HSE06 is HSE06's energy and levels on r²SCAN+rVV10's orbitals, without self-consistency. Each member is in the lowest form that was found to keep its phase and its dopants' depth, and their sites in those needn't be alike. r²SCAN+rVV10's segregation energies, against 4 estimated from annealed surfaces (Y in ZrO2 and Al2O3, Ca in MgO and Mg in Al2O3): 143% off on average (our mark is 50%), and 3 are too large in size; 4 of 4 have the right sign. This missed our marks. Their trends across dopants, and the solution energies, are unchecked. A search with twice the effort, from another seed, found a lower form, by over 0.05 eV a cell, in 3 of 35 of the dopants' depths that keep their phase. The largest gain was 1.05 eV a cell, or 70% of their mean solution energy."], "members": [{"member": "HfO2", "note": "Its record lists doubts.", "r²SCAN+rVV10": -0.131, "r²SCAN": -0.124, "PBEsol": -0.133, "LDA": -0.127, "one-shot HSE06": -0.13}, {"member": "ZrO2", "note": "Its record lists doubts.", "r²SCAN+rVV10": -0.112, "r²SCAN": -0.103, "PBEsol": -0.119, "LDA": -0.124, "one-shot HSE06": -0.12}, {"member": "Hf0.5Zr0.5O2", "note": "Its record lists doubts.", "r²SCAN+rVV10": -0.092, "r²SCAN": -0.076, "PBEsol": -0.095, "LDA": -0.107, "one-shot HSE06": -0.082}], "agreement": {"margin": 0.03, "all methods": {"on_each_member's_sign": {"agree": 3, "disagree": 0}, "on_each_pair's_order": {"agree": 0, "disagree": 0, "too_close_to_tell": 3}}, "r²SCAN against r²SCAN+rVV10": {"on_each_member's_sign": {"agree": 3, "disagree": 0}, "on_each_pair's_order": {"agree": 1, "disagree": 0, "too_close_to_tell": 2}, "mean_difference": 0.0107, "mean_absolute_difference_as_percent_of_the_mean_size": 9.6, "mean_absolute_difference_in_changes_between_members_as_percent_of_their_mean_size": null}, "PBEsol against r²SCAN+rVV10": {"on_each_member's_sign": {"agree": 3, "disagree": 0}, "on_each_pair's_order": {"agree": 1, "disagree": 0, "too_close_to_tell": 2}, "mean_difference": -0.004, "mean_absolute_difference_as_percent_of_the_mean_size": 3.6, "mean_absolute_difference_in_changes_between_members_as_percent_of_their_mean_size": null}, "LDA against r²SCAN+rVV10": {"on_each_member's_sign": {"agree": 3, "disagree": 0}, "on_each_pair's_order": {"agree": 0, "disagree": 0, "too_close_to_tell": 3}, "mean_difference": -0.00767, "mean_absolute_difference_as_percent_of_the_mean_size": 9.3, "mean_absolute_difference_in_changes_between_members_as_percent_of_their_mean_size": null}, "one-shot HSE06 against r²SCAN+rVV10": {"on_each_member's_sign": {"agree": 3, "disagree": 0}, "on_each_pair's_order": {"agree": 1, "disagree": 0, "too_close_to_tell": 2}, "mean_difference": 0.001, "mean_absolute_difference_as_percent_of_the_mean_size": 5.7, "mean_absolute_difference_in_changes_between_members_as_percent_of_their_mean_size": null}}}, {"quantity": "the segregation energy from the second to the top layer, in eV for each atom of the first-named dopant", "methods_and_checks": ["Single points, in VASP unless another code is named, on r²SCAN+rVV10 structures that the learned potential PET-MAD searched, at 0 K with static nuclei. One-shot HSE06 is HSE06's energy and levels on r²SCAN+rVV10's orbitals, without self-consistency. Each member is in the lowest form that was found to keep its phase and its dopants' depth, and their sites in those needn't be alike. r²SCAN+rVV10's segregation energies, against 4 estimated from annealed surfaces (Y in ZrO2 and Al2O3, Ca in MgO and Mg in Al2O3): 143% off on average (our mark is 50%), and 3 are too large in size; 4 of 4 have the right sign. This missed our marks. Their trends across dopants, and the solution energies, are unchecked. A search with twice the effort, from another seed, found a lower form, by over 0.05 eV a cell, in 3 of 35 of the dopants' depths that keep their phase. The largest gain was 1.05 eV a cell, or 70% of their mean solution energy."], "members": [{"member": "HfO2", "note": "Its record lists doubts.", "r²SCAN+rVV10": -0.8, "r²SCAN": -0.778, "PBEsol": -0.792, "LDA": -0.828, "one-shot HSE06": -0.827}, {"member": "ZrO2", "note": "Its record lists doubts.", "r²SCAN+rVV10": -0.7, "r²SCAN": -0.686, "PBEsol": -0.706, "LDA": -0.731, "one-shot HSE06": -0.756}, {"member": "Hf0.5Zr0.5O2", "note": "Its record lists doubts.", "r²SCAN+rVV10": -0.74, "r²SCAN": -0.724, "PBEsol": -0.737, "LDA": -0.767, "one-shot HSE06": -0.786}], "agreement": {"margin": 0.03, "all methods": {"on_each_member's_sign": {"agree": 3, "disagree": 0}, "on_each_pair's_order": {"agree": 2, "disagree": 0, "too_close_to_tell": 1}}, "r²SCAN against r²SCAN+rVV10": {"on_each_member's_sign": {"agree": 3, "disagree": 0}, "on_each_pair's_order": {"agree": 3, "disagree": 0}, "mean_difference": 0.0173, "mean_absolute_difference_as_percent_of_the_mean_size": 2.3, "mean_absolute_difference_in_changes_between_members_as_percent_of_their_mean_size": 8.0}, "PBEsol against r²SCAN+rVV10": {"on_each_member's_sign": {"agree": 3, "disagree": 0}, "on_each_pair's_order": {"agree": 3, "disagree": 0}, "mean_difference": 0.00167, "mean_absolute_difference_as_percent_of_the_mean_size": 0.8, "mean_absolute_difference_in_changes_between_members_as_percent_of_their_mean_size": 14.0}, "LDA against r²SCAN+rVV10": {"on_each_member's_sign": {"agree": 3, "disagree": 0}, "on_each_pair's_order": {"agree": 3, "disagree": 0}, "mean_difference": -0.0287, "mean_absolute_difference_as_percent_of_the_mean_size": 3.8, "mean_absolute_difference_in_changes_between_members_as_percent_of_their_mean_size": 4.0}, "one-shot HSE06 against r²SCAN+rVV10": {"on_each_member's_sign": {"agree": 3, "disagree": 0}, "on_each_pair's_order": {"agree": 2, "disagree": 0, "too_close_to_tell": 1}, "mean_difference": -0.043, "mean_absolute_difference_as_percent_of_the_mean_size": 5.8, "mean_absolute_difference_in_changes_between_members_as_percent_of_their_mean_size": 29.0}}}, {"quantity": "the solution energy in the middle, against free HF, NH3 and H2O at 0 K, in eV for each atom of the first-named dopant", "methods_and_checks": ["Single points, in VASP unless another code is named, on r²SCAN+rVV10 structures that the learned potential PET-MAD searched, at 0 K with static nuclei. One-shot HSE06 is HSE06's energy and levels on r²SCAN+rVV10's orbitals, without self-consistency. Each member is in the lowest form that was found to keep its phase and its dopants' depth, and their sites in those needn't be alike. r²SCAN+rVV10's segregation energies, against 4 estimated from annealed surfaces (Y in ZrO2 and Al2O3, Ca in MgO and Mg in Al2O3): 143% off on average (our mark is 50%), and 3 are too large in size; 4 of 4 have the right sign. This missed our marks. Their trends across dopants, and the solution energies, are unchecked. A search with twice the effort, from another seed, found a lower form, by over 0.05 eV a cell, in 3 of 35 of the dopants' depths that keep their phase. The largest gain was 1.05 eV a cell, or 70% of their mean solution energy."], "members": [{"member": "HfO2", "note": "Its record lists doubts.", "r²SCAN+rVV10": 2.058, "r²SCAN": 2.041, "PBEsol": 1.904, "LDA": 1.931, "one-shot HSE06": 1.939}, {"member": "ZrO2", "note": "Its record lists doubts.", "r²SCAN+rVV10": 1.911, "r²SCAN": 1.901, "PBEsol": 1.762, "LDA": 1.797, "one-shot HSE06": 1.822}, {"member": "Hf0.5Zr0.5O2", "note": "Its record lists doubts.", "r²SCAN+rVV10": 1.975, "r²SCAN": 1.953, "PBEsol": 1.816, "LDA": 1.872, "one-shot HSE06": 1.858}], "agreement": {"margin": 0.03, "all methods": {"on_each_member's_sign": {"agree": 3, "disagree": 0}, "on_each_pair's_order": {"agree": 3, "disagree": 0}}, "r²SCAN against r²SCAN+rVV10": {"on_each_member's_sign": {"agree": 3, "disagree": 0}, "on_each_pair's_order": {"agree": 3, "disagree": 0}, "mean_difference": -0.0163, "mean_absolute_difference_as_percent_of_the_mean_size": 0.8, "mean_absolute_difference_in_changes_between_members_as_percent_of_their_mean_size": 8.2}, "PBEsol against r²SCAN+rVV10": {"on_each_member's_sign": {"agree": 3, "disagree": 0}, "on_each_pair's_order": {"agree": 3, "disagree": 0}, "mean_difference": -0.154, "mean_absolute_difference_as_percent_of_the_mean_size": 7.8, "mean_absolute_difference_in_changes_between_members_as_percent_of_their_mean_size": 6.8}, "LDA against r²SCAN+rVV10": {"on_each_member's_sign": {"agree": 3, "disagree": 0}, "on_each_pair's_order": {"agree": 3, "disagree": 0}, "mean_difference": -0.115, "mean_absolute_difference_as_percent_of_the_mean_size": 5.8, "mean_absolute_difference_in_changes_between_members_as_percent_of_their_mean_size": 16.3}, "one-shot HSE06 against r²SCAN+rVV10": {"on_each_member's_sign": {"agree": 3, "disagree": 0}, "on_each_pair's_order": {"agree": 3, "disagree": 0}, "mean_difference": -0.108, "mean_absolute_difference_as_percent_of_the_mean_size": 5.5, "mean_absolute_difference_in_changes_between_members_as_percent_of_their_mean_size": 20.4}}}, {"quantity": "the solution energy in the top layer, against free HF, NH3 and H2O at 0 K, in eV for each atom of the first-named dopant", "methods_and_checks": ["Single points, in VASP unless another code is named, on r²SCAN+rVV10 structures that the learned potential PET-MAD searched, at 0 K with static nuclei. One-shot HSE06 is HSE06's energy and levels on r²SCAN+rVV10's orbitals, without self-consistency. Each member is in the lowest form that was found to keep its phase and its dopants' depth, and their sites in those needn't be alike. r²SCAN+rVV10's segregation energies, against 4 estimated from annealed surfaces (Y in ZrO2 and Al2O3, Ca in MgO and Mg in Al2O3): 143% off on average (our mark is 50%), and 3 are too large in size; 4 of 4 have the right sign. This missed our marks. Their trends across dopants, and the solution energies, are unchecked. A search with twice the effort, from another seed, found a lower form, by over 0.05 eV a cell, in 3 of 35 of the dopants' depths that keep their phase. The largest gain was 1.05 eV a cell, or 70% of their mean solution energy."], "members": [{"member": "HfO2", "note": "Its record lists doubts.", "r²SCAN+rVV10": 1.127, "r²SCAN": 1.14, "PBEsol": 0.979, "LDA": 0.977, "one-shot HSE06": 0.982}, {"member": "ZrO2", "note": "Its record lists doubts.", "r²SCAN+rVV10": 1.099, "r²SCAN": 1.111, "PBEsol": 0.936, "LDA": 0.942, "one-shot HSE06": 0.947}, {"member": "Hf0.5Zr0.5O2", "note": "Its record lists doubts.", "r²SCAN+rVV10": 1.144, "r²SCAN": 1.153, "PBEsol": 0.985, "LDA": 0.998, "one-shot HSE06": 0.99}], "agreement": {"margin": 0.03, "all methods": {"on_each_member's_sign": {"agree": 3, "disagree": 0}, "on_each_pair's_order": {"agree": 1, "disagree": 0, "too_close_to_tell": 2}}, "r²SCAN against r²SCAN+rVV10": {"on_each_member's_sign": {"agree": 3, "disagree": 0}, "on_each_pair's_order": {"agree": 1, "disagree": 0, "too_close_to_tell": 2}, "mean_difference": 0.0113, "mean_absolute_difference_as_percent_of_the_mean_size": 1.0, "mean_absolute_difference_in_changes_between_members_as_percent_of_their_mean_size": null}, "PBEsol against r²SCAN+rVV10": {"on_each_member's_sign": {"agree": 3, "disagree": 0}, "on_each_pair's_order": {"agree": 1, "disagree": 0, "too_close_to_tell": 2}, "mean_difference": -0.157, "mean_absolute_difference_as_percent_of_the_mean_size": 13.9, "mean_absolute_difference_in_changes_between_members_as_percent_of_their_mean_size": null}, "LDA against r²SCAN+rVV10": {"on_each_member's_sign": {"agree": 3, "disagree": 0}, "on_each_pair's_order": {"agree": 1, "disagree": 0, "too_close_to_tell": 2}, "mean_difference": -0.151, "mean_absolute_difference_as_percent_of_the_mean_size": 13.4, "mean_absolute_difference_in_changes_between_members_as_percent_of_their_mean_size": null}, "one-shot HSE06 against r²SCAN+rVV10": {"on_each_member's_sign": {"agree": 3, "disagree": 0}, "on_each_pair's_order": {"agree": 1, "disagree": 0, "too_close_to_tell": 2}, "mean_difference": -0.15, "mean_absolute_difference_as_percent_of_the_mean_size": 13.4, "mean_absolute_difference_in_changes_between_members_as_percent_of_their_mean_size": null}}}, {"quantity": "the change in the top's vacuum level over the bottom's, with the dopants in the top layer, in eV", "methods_and_checks": ["Single points, in VASP unless another code is named, on r²SCAN+rVV10 structures that the learned potential PET-MAD searched, at 0 K with static nuclei. One-shot HSE06 is HSE06's energy and levels on r²SCAN+rVV10's orbitals, without self-consistency. Each member is in the lowest form that was found to keep its phase and its dopants' depth, and their sites in those needn't be alike. It hasn't been checked against measurements. A search with twice the effort, from another seed, found a lower form, by over 0.05 eV a cell, in 3 of 35 of the dopants' depths that keep their phase. The largest gain was 1.05 eV a cell, or 70% of their mean solution energy. A doped film often has several nearly tied forms, and which is lowest can change the vacuum's step by 1 eV, or as much as its whole size."], "members": [{"member": "HfO2", "note": "Its record lists doubts.", "r²SCAN+rVV10": -0.49, "r²SCAN": -0.49, "PBEsol": -0.46, "LDA": -0.44}, {"member": "ZrO2", "note": "Its record lists doubts.", "r²SCAN+rVV10": -0.41, "r²SCAN": -0.41, "PBEsol": -0.38, "LDA": -0.38}, {"member": "Hf0.5Zr0.5O2", "note": "Its record lists doubts.", "r²SCAN+rVV10": -0.39, "r²SCAN": -0.38, "PBEsol": -0.36, "LDA": -0.35}], "agreement": {"margin": 0.05, "all methods": {"on_each_member's_sign": {"agree": 3, "disagree": 0}, "on_each_pair's_order": {"agree": 2, "disagree": 0, "too_close_to_tell": 1}}, "r²SCAN against r²SCAN+rVV10": {"on_each_member's_sign": {"agree": 3, "disagree": 0}, "on_each_pair's_order": {"agree": 2, "disagree": 0, "too_close_to_tell": 1}, "mean_difference": 0.00333, "mean_absolute_difference_as_percent_of_the_mean_size": 0.8, "mean_absolute_difference_in_changes_between_members_as_percent_of_their_mean_size": 10.0}, "PBEsol against r²SCAN+rVV10": {"on_each_member's_sign": {"agree": 3, "disagree": 0}, "on_each_pair's_order": {"agree": 2, "disagree": 0, "too_close_to_tell": 1}, "mean_difference": 0.03, "mean_absolute_difference_as_percent_of_the_mean_size": 7.0, "mean_absolute_difference_in_changes_between_members_as_percent_of_their_mean_size": 0.0}, "LDA against r²SCAN+rVV10": {"on_each_member's_sign": {"agree": 3, "disagree": 0}, "on_each_pair's_order": {"agree": 2, "disagree": 0, "too_close_to_tell": 1}, "mean_difference": 0.04, "mean_absolute_difference_as_percent_of_the_mean_size": 9.3, "mean_absolute_difference_in_changes_between_members_as_percent_of_their_mean_size": 20.0}}}]}